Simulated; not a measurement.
{"series": "A molecule breaks one of a surface atom's bonds (the etchant: Cl₂; the proton's relay: none; the surface: Si(100)-(2×1), with one Cl on each dimer atom; the site: 1; the atom's end groups at first: Cl; the atom's replaced neighbours: 1 Ge; the kind of bond: one to the solid; the earlier steps' gas: Cl₂)", "what_changes": "the number of earlier steps on that atom, and where an atom has unlike bonds the one that breaks", "about": "These values are gathered from the members' own records, and the series may have further members that aren't given here. A pair of members is compared in the methods that have both. The methods disagree on it if two put it in opposite orders, each by more than any stated margin, and it's otherwise too close to tell if one is within that margin. Signs are counted likewise. A percentage is null where the mean size is within the margin. Agreement between methods doesn't show that they're right.", "quantities": [{"quantity": "the adsorption energy, in eV", "methods_and_checks": ["Plane-wave PAW DFT on slabs in VASP 6.6.1, with no zero-point terms. A learned potential proposed the structures, r²SCAN+rVV10 converged them, and any other method is a single point on those. Where 17 saddles from the same search were set against experiments, mostly for small molecules on silicon and metals, r²SCAN+rVV10's energy from the gas was off by 0.38 eV on average (70% of their mean size), and too low in 16. Against seven measured activation energies of eliminations from silanes, halodisilanes and germanes in the gas, r²SCAN+rVV10 with zero-point terms was off by 0.18 eV on average (8%), and missed our mark on the changes between like reactions (0.28 eV off, or about 100% of their mean size). On those molecules ωB97M-V (7%) and CCSD(T) (5%) met our marks. The highest step of one atom's removal didn't predict the measured activation energies of eight whole etches of Si and SiO₂, and missed our mark. Three of those, all by halogens or their atoms, had a stage for which no path to a stable product was found, and the other five were off by 0.8 eV on average (about 80%). These checks, and any counts of repeated searches, are from calculations in our DFT code, another code. The quickest 26 of 28 steps that were searched afresh in both codes had the same sort of outcome, though in one a search found only a part of the path. Their r²SCAN+rVV10 barriers and other energies differed by a mean 0.018 eV (under 2%), and by at most 0.05 eV but for two reaction energies (0.13 and 0.28 eV), whose searches probably found different products. The other 2 weren't compared. RPBE has no dispersion term, so can put a state that dispersion binds, as it does a large adsorbed molecule, far too high. The methods' agreement is therefore also counted without it."], "members": [{"member": "0, (*Ge)(*Si)(*SiCl)SiCl, bond to *Ge (a back bond)", "note": "Its own record lists a doubt. A search for the etchant's first reaction there has a record of its own.", "r²SCAN+rVV10": -0.19, "HSE06-D3(BJ)": -0.19, "rev-vdW-DF2": -0.17, "RPBE": 0.11}, {"member": "0, (*Ge)(*Si)(*SiCl)SiCl, bond to *Si (a back bond)", "note": "Its own record lists a doubt. A search for the etchant's first reaction there has a record of its own.", "r²SCAN+rVV10": -0.18, "HSE06-D3(BJ)": -0.19, "rev-vdW-DF2": -0.17, "RPBE": 0.1}], "agreement": {"margin": 0.03, "all methods but RPBE": {"on_each_member's_sign": {"agree": 2, "disagree": 0}, "on_each_pair's_order": {"agree": 0, "disagree": 0, "too_close_to_tell": 1}}, "all methods": {"on_each_member's_sign": {"agree": 0, "disagree": 2}, "on_each_pair's_order": {"agree": 0, "disagree": 0, "too_close_to_tell": 1}}, "HSE06-D3(BJ) against r²SCAN+rVV10": {"on_each_member's_sign": {"agree": 2, "disagree": 0}, "on_each_pair's_order": {"agree": 0, "disagree": 0, "too_close_to_tell": 1}, "mean_difference": -0.005, "mean_absolute_difference_as_percent_of_the_mean_size": 2.7, "mean_absolute_difference_in_changes_between_members_as_percent_of_their_mean_size": null}, "rev-vdW-DF2 against r²SCAN+rVV10": {"on_each_member's_sign": {"agree": 2, "disagree": 0}, "on_each_pair's_order": {"agree": 0, "disagree": 0, "too_close_to_tell": 1}, "mean_difference": 0.015, "mean_absolute_difference_as_percent_of_the_mean_size": 8.1, "mean_absolute_difference_in_changes_between_members_as_percent_of_their_mean_size": null}, "RPBE against r²SCAN+rVV10": {"on_each_member's_sign": {"agree": 0, "disagree": 2}, "on_each_pair's_order": {"agree": 0, "disagree": 0, "too_close_to_tell": 1}, "mean_difference": 0.29, "mean_absolute_difference_as_percent_of_the_mean_size": 156.8, "mean_absolute_difference_in_changes_between_members_as_percent_of_their_mean_size": null}}}, {"quantity": "the reaction energy, in eV", "methods_and_checks": ["Plane-wave PAW DFT on slabs in VASP 6.6.1, with no zero-point terms. A learned potential proposed the structures, r²SCAN+rVV10 converged them, and any other method is a single point on those. Where 17 saddles from the same search were set against experiments, mostly for small molecules on silicon and metals, r²SCAN+rVV10's energy from the gas was off by 0.38 eV on average (70% of their mean size), and too low in 16. Against seven measured activation energies of eliminations from silanes, halodisilanes and germanes in the gas, r²SCAN+rVV10 with zero-point terms was off by 0.18 eV on average (8%), and missed our mark on the changes between like reactions (0.28 eV off, or about 100% of their mean size). On those molecules ωB97M-V (7%) and CCSD(T) (5%) met our marks. The highest step of one atom's removal didn't predict the measured activation energies of eight whole etches of Si and SiO₂, and missed our mark. Three of those, all by halogens or their atoms, had a stage for which no path to a stable product was found, and the other five were off by 0.8 eV on average (about 80%). These checks, and any counts of repeated searches, are from calculations in our DFT code, another code. The quickest 26 of 28 steps that were searched afresh in both codes had the same sort of outcome, though in one a search found only a part of the path. Their r²SCAN+rVV10 barriers and other energies differed by a mean 0.018 eV (under 2%), and by at most 0.05 eV but for two reaction energies (0.13 and 0.28 eV), whose searches probably found different products. The other 2 weren't compared. RPBE has no dispersion term, so can put a state that dispersion binds, as it does a large adsorbed molecule, far too high. The methods' agreement is therefore also counted without it."], "members": [{"member": "0, (*Ge)(*Si)(*SiCl)SiCl, bond to *Ge (a back bond)", "note": "Its own record lists a doubt. A search for the etchant's first reaction there has a record of its own.", "r²SCAN+rVV10": -1.37, "HSE06-D3(BJ)": -1.23, "rev-vdW-DF2": -1.31, "RPBE": 0.12}, {"member": "0, (*Ge)(*Si)(*SiCl)SiCl, bond to *Si (a back bond)", "note": "Its own record lists a doubt. A search for the etchant's first reaction there has a record of its own.", "r²SCAN+rVV10": -1.65, "HSE06-D3(BJ)": -1.52, "rev-vdW-DF2": -1.59, "RPBE": -0.17}, {"member": "1, (*Ge)(*Si)SiCl₂, bond to *Si (a back bond)", "note": "Its own record lists a doubt. A search for the etchant's first reaction there has a record of its own. Its layer is crowded, and the value includes that strain or its relief. It's to the lowest product found. The first search's product gives -2.43 eV in r²SCAN+rVV10.", "r²SCAN+rVV10": -2.79, "HSE06-D3(BJ)": -2.65, "rev-vdW-DF2": -2.55, "RPBE": -1.49}], "agreement": {"margin": 0.03, "all methods but RPBE": {"on_each_member's_sign": {"agree": 3, "disagree": 0}, "on_each_pair's_order": {"agree": 3, "disagree": 0}}, "all methods": {"on_each_member's_sign": {"agree": 2, "disagree": 1}, "on_each_pair's_order": {"agree": 3, "disagree": 0}}, "HSE06-D3(BJ) against r²SCAN+rVV10": {"on_each_member's_sign": {"agree": 3, "disagree": 0}, "on_each_pair's_order": {"agree": 3, "disagree": 0}, "mean_difference": 0.137, "mean_absolute_difference_as_percent_of_the_mean_size": 7.1, "mean_absolute_difference_in_changes_between_members_as_percent_of_their_mean_size": 0.7}, "rev-vdW-DF2 against r²SCAN+rVV10": {"on_each_member's_sign": {"agree": 3, "disagree": 0}, "on_each_pair's_order": {"agree": 3, "disagree": 0}, "mean_difference": 0.12, "mean_absolute_difference_as_percent_of_the_mean_size": 6.2, "mean_absolute_difference_in_changes_between_members_as_percent_of_their_mean_size": 12.7}, "RPBE against r²SCAN+rVV10": {"on_each_member's_sign": {"agree": 2, "disagree": 1}, "on_each_pair's_order": {"agree": 3, "disagree": 0}, "mean_difference": 1.42, "mean_absolute_difference_as_percent_of_the_mean_size": 73.5, "mean_absolute_difference_in_changes_between_members_as_percent_of_their_mean_size": 13.4}}}]}